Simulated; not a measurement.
{"formula": "La2MnRh3As4", "space_group": "P-4m2", "property": "orbital make-up of the electronic states", "method": {"name": "r²SCAN, with Löwdin's projections of the states", "program": "our DFT code", "known_error": "In our tests on 61 crystals, our DFT code and VASP agreed within 0.05 eV on a centre and 1 point on a share nine times in ten, but another choice of orbitals often changes a share by 10 to 60% of itself, and typically moves a centre by 0.1 eV, or by 0.3 for an early metal's d and 0.7 for a metal's p."}, "notes": ["Our DFT code projects the states on free atoms' orbitals, made orthogonal by Löwdin's method, and our own script averages over energy, so counts and shares are approximate.", "A shell's centre is the mean energy of the middle 80% of its filled states, over all its element's atoms, and its marks are the means around their 10% and 90% points. Its count includes its share of the bonds, so a formally empty shell has one too.", "Energies are from the Fermi level, and states are counted down to −12 eV, or −17 for La 5d, As 4s and As 4p. A shell may have gaps between its marks, so its centre is a mean and needn't be a level. Weight in a distant band can pull a mark far out, and the centre too.", "Densities of states are of both spins, and are converged to about 5%, except beside narrow peaks and in dips. Those at the Fermi level are averaged over about 0.1 eV, so beside a steep edge they take in its tail.", "The rest of the states lies in shells that aren't named, such as most elements' outer s, or in no orbital, as between the atoms. Most metals' empty p shells aren't projected on, so their neighbours' counts and shares take in part of that weight.", "The d shell of La is wide enough to take in part of the neighbours' states, so its weight in the filled states and at the Fermi level can be too high.", "The f shell of La is empty in the free atom, so its count is mixed in from other states, and its weight in the filled states and at the Fermi level depends much on the projection.", "The remaining notes are on the crystal's structure and ground state.", "r²SCAN can give a metal moments that are too large, or that the real one lacks, and can choose the wrong order."], "caution": "The crystal's structure or ground state is in some doubt; see the notes after the results.", "values": {"filled_shells": {"La 5d": {"electrons_per_atom": 2.2, "centre_eV": -2.82, "lower_mark_eV": null, "upper_mark_eV": -0.6}, "La 4f": {"electrons_per_atom": 0.2, "centre_eV": -1.86, "lower_mark_eV": -5.1, "upper_mark_eV": -0.3}, "Mn 3d": {"electrons_per_atom": 5.5, "centre_eV": -3.33, "lower_mark_eV": -4.8, "upper_mark_eV": -1.3}, "Rh 4d": {"electrons_per_atom": 8.3, "centre_eV": -2.8, "lower_mark_eV": -5.2, "upper_mark_eV": -1.0}, "As 4s": {"electrons_per_atom": 1.5, "centre_eV": -11.76, "lower_mark_eV": -12.8, "upper_mark_eV": -7.3}, "As 4p": {"electrons_per_atom": 3.5, "centre_eV": -4.03, "lower_mark_eV": -6.0, "upper_mark_eV": -1.1}}, "states_at_the_fermi_level_per_eV_per_atom": 0.43, "mean_states_per_eV_per_atom_in_ranges_from_the_fermi_level": {"−1.5 to 0 eV": 0.63, "−0.3 to 0 eV": 0.41, "0 to 0.3 eV": 0.42, "0 to 1.5 eV": 0.47}, "shares_at_the_fermi_level_percent": {"Rh 4d": 37, "As 4p": 25, "La 5d": 15, "Mn 3d": 10, "As 4s": 4, "La 4f": 4, "the rest": 6}, "states_at_the_fermi_level_per_eV_per_atom_of_its_element": {"La 5d": 0.32, "La 4f": 0.083, "Mn 3d": 0.41, "Rh 4d": 0.53, "As 4s": 0.044, "As 4p": 0.26}}, "structure": {"cell": {"a": 4.331, "c": 10.12}, "sites": [["La", "2g", 0, 0.5, 0.2603], ["Mn", "1a", 0, 0, 0], ["Rh", "1b", 0.5, 0.5, 0], ["Rh", "2g", 0, 0.5, 0.6136], ["As", "1c", 0.5, 0.5, 0.5], ["As", "1d", 0, 0, 0.5], ["As", "2g", 0, 0.5, 0.8608]], "relaxed_in": "r²SCAN", "starting_structure": "a calculated one from the Alexandria database"}, "ground_state": {"method": "r²SCAN", "program": "our DFT code", "energy_above_hull_meV_per_atom": 22, "magnetic_order": "antiferromagnetic"}, "notes_on_the_results": {"notes": ["Part of La 5d lies far down, among the s bands, which pull its lower mark down to −8.8 eV, so that isn't given as a value.", "Within 1.5 eV of the Fermi level the density of states, per eV and atom and averaged over about 0.1 eV, is highest (0.82) at −0.90 eV. Within 1.5 eV of the Fermi level it is lowest (0.32) at +0.70 eV.", "The remaining notes are on the crystal's structure and ground state.", "A non-collinear magnetic order, of which none was calculated, is likely to be lower."]}, "run_times": {"this_property": ["Our DFT code, r²SCAN single point with density of states (40 atoms, 200 k-points, 960-point k-mesh for the density of states, spin-polarised): 28 min on 16 vCPUs (AMD EPYC)."]}}